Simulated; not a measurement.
{"title": "C₂H₂(g) → C₂H₂*, at two neighbouring top atoms (bare C and bare C) on otherwise H-covered 4H-SiC(000-1)", "sort": "addition to dangling bonds", "process": "epitaxy on 4H-SiC from the vapour, or its doping, pretreatment or contamination", "equation": "C₂H₂(g) → C₂H₂*", "surface": "H-covered 4H-SiC(000-1): the face that ends in C. Each dangling bond bears H, except at the reacting site. The site is two neighbouring top atoms (C and C), which are bare. What it costs to uncover a site isn't counted. In the equation, * marks a group on the surface.", "molecules": ["acetylene"], "series": [{"series": "addition to dangling bonds, as the face changes (reaction: C₂H₂(g) → C₂H₂*; crystal: 4H-SiC; cover of the other sites: H)", "what_changes": "the face", "here": "(000-1), at two neighbouring top atoms (bare C and bare C)"}, {"series": "addition to dangling bonds, as the reaction changes (crystal: 4H-SiC; face: (000-1); cover of the other sites: H; at two neighbouring top atoms (bare C and bare C))", "what_changes": "the reaction", "here": "C₂H₂(g) → C₂H₂*"}], "method": {"slab": "The slab has 8 atomic layers, and was built at the bulk's r²SCAN+rVV10 lattice constants. Its lowest two layers are held, as is the underside's ending of H. The top's reconstruction and cover were chosen, and weren't tested against others. For this record DFT relaxed all but the 36 held atoms of the slab's 118 (Si₄₈C₄₈H₂₂), in a periodic cell of 10.65 by 10.65 Å at 120° (0.98 nm²) that is 27.5 Å high.", "dft": "Plane-wave PAW DFT in our DFT code, with a cutoff of 510 eV (around which the plane waves fade out), a 2×2 mesh of k-points shifted from Γ by 0.5 and 0.5 of a step, Gaussian smearing of 0.02 eV and a dipole correction. Each gas is one molecule in a box, at the same cutoff. Structures were converged on r²SCAN+rVV10's own forces, to 0.03 eV/Å unless a doubt says otherwise, by our optimiser, in which a learned potential only chooses the next point. Each energy is then a single point with a search for lower electronic states, magnetic ones included. The values in HSE06-D3(BJ), rev-vdW-DF2 and RPBE are such single points on r²SCAN+rVV10's structures, and not those methods' own minima or saddles. RPBE has no dispersion term, so can put a state that dispersion binds, as it does a large adsorbed molecule, far too high.", "search": "Paths were searched with the potential PET-MAD (PET-MAD-S 1.6, learned from r²SCAN without spin), with D3(BJ) added. From 1 choice of reacting atoms it relaxed 95 poses with the bonds half made, tried to climb from 1 of them to saddles, and drove the bonds from 10 other starts, and found 10 paths, repeats included. 2 of the lowest paths were then tried in DFT. The record gives one that runs downhill from the gas if there is one, and otherwise the lowest, preferring those without side reactions. Each saddle has a negative curvature in DFT, and was followed down on both sides. A lower path, or another reaction altogether, may exist. Any barrier between the gas and the path's start wasn't searched for in DFT.", "zero_point_terms": "They are harmonic, from the vibrations of 11 atoms at and around the reacting bonds, with all the others held. Each is for r²SCAN+rVV10's own states, and needn't suit a method whose value is between others.", "warnings": "The optimiser's points go through the program's interface for dynamics, which can warn of a trajectory's energy whenever the search jumps to an unrelated structure. A real change of electronic state at a given structure shows against its single point, and is then listed as a doubt."}, "known_errors": ["This sort of step missed our check against measurements. Against the measured activation energy of acetylene's sticking on Si(001), with zero-point terms added and the lowest of our mechanisms, r²SCAN+rVV10 was 0.50 eV too low (311% of its size). On the same structures the error was 0.48 eV (302%) in HSE06-D3(BJ), 0.41 eV (255%) in rev-vdW-DF2, 0.01 eV (6%) in RPBE. An apparent activation energy of sticking is only a rough measure of the saddle's energy from the gas.", "In 94 random steps of this kind, a second search with two to four times the tries found a path more than 0.1 eV lower, or one with no barrier, in 6, where barriers averaged 1.0 eV. Six slower ones hadn't ended, and neither search can find a mechanism that wasn't among its routes.", "On our structures, mostly of non-metals, VASP's single points repeated 133 of r²SCAN+rVV10's barriers to 0.008 eV on average (1% of their mean size), and 159 reaction energies to 0.012 eV (1%). A finer k-mesh moved such values by under 0.01 eV on average (under 1%), and by 0.17 eV at most.", "Energies are electronic ones, extrapolated to no smearing, with no zero-point, thermal or entropy terms and no spin–orbit coupling. They hold for this slab and coverage, and the slab's size wasn't varied for this case."], "doubts": ["Some of these results are doubtful; see the notes after them."], "reacting_bonds": {"site_and_mechanism": "one C atom bonds to each site", "bonds_to_form": ["C119–C6", "C120–C1"]}, "outcome": "Two saddles were found on the path.", "values": [{"quantity": "barrier", "definition": "The energy of saddle 1 less that of the adsorbed complex. It's the path's largest rise from a minimum to a later saddle. The path itself starts 0.03 eV above the latter, and no barrier between those two was calculated.", "eV": {"r²SCAN+rVV10": 0.13, "HSE06-D3(BJ)": 0.15, "rev-vdW-DF2": 0.06, "RPBE": 0.35}, "agreement": "The slab's 3 methods with dispersion span 0.09 eV, or 69% of r²SCAN+rVV10's value.", "zero_point_term_to_add_eV": {"r²SCAN+rVV10": -0.01}}, {"quantity": "saddle's energy from the gas", "definition": "The energy of saddle 1 less that of the reactants apart. It's negative where the saddle lies below the gas's level.", "eV": {"r²SCAN+rVV10": -0.1, "HSE06-D3(BJ)": -0.13, "rev-vdW-DF2": -0.17, "RPBE": 0.36}, "agreement": "The slab's 3 methods with dispersion agree on the sign, and span 0.07 eV. RPBE, without dispersion, has the opposite sign to r²SCAN+rVV10.", "zero_point_term_to_add_eV": {"r²SCAN+rVV10": 0.01}}, {"quantity": "reverse barrier", "definition": "The energy of saddle 1 less that of the path's end. It's the largest such rise on the way back from the path's end.", "eV": {"r²SCAN+rVV10": 4.29, "HSE06-D3(BJ)": 4.62, "rev-vdW-DF2": 4.4, "RPBE": 4.21}, "agreement": "The slab's 3 methods with dispersion span 0.33 eV, or 8% of r²SCAN+rVV10's value.", "zero_point_term_to_add_eV": {"r²SCAN+rVV10": -0.18}}, {"quantity": "adsorption energy", "definition": "The energy of the adsorbed complex less that of the reactants apart. It's negative where the gas binds, before it reacts. Only places near the reacting sites were searched.", "eV": {"r²SCAN+rVV10": -0.22, "HSE06-D3(BJ)": -0.28, "rev-vdW-DF2": -0.23, "RPBE": 0.01}, "agreement": "The slab's 3 methods with dispersion agree on the sign, and span 0.06 eV, or 27% of r²SCAN+rVV10's value.", "zero_point_term_to_add_eV": {"r²SCAN+rVV10": 0.02}}, {"quantity": "reaction energy", "definition": "The energy of the path's end less that of the reactants apart. It's negative where the step releases energy. The product is the minimum in which this path ends, and may not be the lowest.", "eV": {"r²SCAN+rVV10": -4.38, "HSE06-D3(BJ)": -4.75, "rev-vdW-DF2": -4.57, "RPBE": -3.85}, "agreement": "The slab's 3 methods with dispersion agree on the sign, and span 0.37 eV, or 8% of r²SCAN+rVV10's value. RPBE, without dispersion, has the same sign as r²SCAN+rVV10.", "zero_point_term_to_add_eV": {"r²SCAN+rVV10": 0.19}}], "rate_constants": {"about": "log₁₀ of rates in s⁻¹ over one saddle at one site, by harmonic transition-state theory. Each takes its method's energies, and r²SCAN+rVV10's quantum vibrations of the atoms that the zero-point terms cover, with those under 50 cm⁻¹ raised to that. The spread is that of the methods with dispersion. It isn't the whole error, since tunnelling, other paths, anharmonic motion and the other atoms' entropy are left out. None is given where a barrier is too low for the theory, or from a molecule that the method binds by under 3kT. They haven't been checked against measurements, and aren't rates of growth or etching.", "tables": [{"of": "From the gas over saddle 1. It's for a free site and an ideal gas at 1 Torr, and holds while adsorbed molecules mostly desorb again. None is given where they would mostly fill the site.", "rates": [{"celsius": 1100, "log10_per_second": {"r²SCAN+rVV10": 3.9, "HSE06-D3(BJ)": 4.0, "rev-vdW-DF2": 4.1, "RPBE": 2.2}, "spread_in_decades": 0.2}, {"celsius": 1350, "log10_per_second": {"r²SCAN+rVV10": 3.9, "HSE06-D3(BJ)": 4.0, "rev-vdW-DF2": 4.1, "RPBE": 2.5}, "spread_in_decades": 0.2}, {"celsius": 1600, "log10_per_second": {"r²SCAN+rVV10": 4.0, "HSE06-D3(BJ)": 4.1, "rev-vdW-DF2": 4.2, "RPBE": 2.8}, "spread_in_decades": 0.2}]}, {"of": "Backwards from the path's end over saddle 1.", "rates": [{"celsius": 1100, "log10_per_second": {"r²SCAN+rVV10": 0.7, "HSE06-D3(BJ)": -0.5, "rev-vdW-DF2": 0.3, "RPBE": 1.0}, "spread_in_decades": 1.2}, {"celsius": 1350, "log10_per_second": {"r²SCAN+rVV10": 3.1, "HSE06-D3(BJ)": 2.1, "rev-vdW-DF2": 2.8, "RPBE": 3.4}, "spread_in_decades": 1.0}, {"celsius": 1600, "log10_per_second": {"r²SCAN+rVV10": 4.9, "HSE06-D3(BJ)": 4.0, "rev-vdW-DF2": 4.6, "RPBE": 5.1}, "spread_in_decades": 0.9}]}]}, "notes": ["In the potential, 3 of the 10 paths that were found reached the product with no saddle."], "states": {"about": "All of these are r²SCAN+rVV10's, unless a key names another method. An atom's number is its place in the cell, and a bonded neighbour is any atom within about 1.3 times the sum of the covalent radii, which at a saddle can be a mere contact. Energies count from the surface before the step, with any arriving gas far away. An imaginary wavenumber is from DFT's curvature along a direction that the optimiser's model gave, so its size is a lower limit. Stiff vibrations are the harmonic ones above 1300 cm⁻¹, of the atoms around the reacting bonds alone. Bader's charges are left out where their basins were doubtful, and on a slab with covalent bonds between like atoms, where their signs can mislead. Löwdin's are on another scale, and are too positive by the electrons that their orbitals miss, as their mean shows. Atoms' moments are Hirshfeld's. A slab's gap and edges are those of the whole thin slab at its k-points, surface states and underside included, so they aren't the material's own. Those points omit Γ, so they can overstate even the slab's gap, and serve only to compare states. Where a molecule has no bound empty level, its LUMO is a state of its box. The dipole is the whole cell's, and is positive where its positive end is on top.", "in_order": [{"state": "the surface before the step", "is": "a minimum", "bonded_neighbours_Å": {"C1": "Si16 1.84, Si23 1.84, Si13 1.84", "C6": "Si16 1.84, Si20 1.84, Si17 1.84"}, "bader_charges_e": {"C1": -2.32, "C6": -2.32}, "loewdin_charges_e": {"C1": -0.8, "C6": -0.8, "mean of all atoms": 0.04}, "moments_muB": {"cell": 2.0, "C1": 0.59, "C6": 0.59, "Si16": 0.11}, "gap_eV": {"r²SCAN+rVV10": 1.25, "HSE06-D3(BJ)": 1.88}, "band_edges_from_the_vacuum_eV": {"r²SCAN+rVV10": {"highest_filled": -4.38, "lowest_empty": -3.13}, "HSE06-D3(BJ)": {"highest_filled": -4.73, "lowest_empty": -2.85}}, "dipole_e_Å": 1.0}, {"state": "the arriving gas", "is": "a molecule of C₂H₂", "stiff_vibrations_per_cm": [2062, 3416, 3518], "bonded_neighbours_Å": {"C119": "H122 1.06, C120 1.20", "C120": "H121 1.06, C119 1.20"}, "loewdin_charges_e": {"C119": -0.16, "C120": -0.16, "mean of all atoms": 0.05}, "homo_lumo_gap_eV": {"r²SCAN+rVV10": 7.35, "HSE06-D3(BJ)": 7.76}}, {"state": "the adsorbed complex", "is": "a minimum off the path, the lowest that was found with the gas whole, which may lie at another site", "energy_eV": -0.22, "lengths_Å": {"H121–C1": 2.4, "H121–Si23": 3.11}, "stiff_vibrations_per_cm": [2042, 3325, 3482], "bonded_neighbours_Å": {"C1": "Si16 1.84, Si13 1.84, Si23 1.84", "Si23": "C1 1.84, C9 1.87, C12 1.87, C35 1.90", "H121": "C120 1.07"}, "loewdin_charges_e": {"C1": -0.81, "Si23": 1.12, "H121": 0.24, "mean of all atoms": 0.04}, "moments_muB": {"cell": 2.0, "C6": 0.59, "C1": 0.56}, "gap_eV": {"r²SCAN+rVV10": 1.15, "HSE06-D3(BJ)": 1.78}, "dipole_e_Å": 0.98}, {"state": "the path's start", "is": "a minimum", "energy_eV": -0.19, "lengths_Å": {"C119–C6": 3.22, "C120–C1": 3.32}}, {"state": "saddle 1", "is": "a saddle", "energy_eV": -0.1, "lengths_Å": {"C119–C6": 3.15, "C120–C1": 2.4}, "imaginary_wavenumber_per_cm": 245, "stiff_vibrations_per_cm": [1927, 3389, 3467], "bonded_neighbours_Å": {"C1": "Si16 1.84, Si23 1.84, Si13 1.84", "C6": "Si16 1.84, Si20 1.84, Si17 1.84", "C119": "H122 1.06, C120 1.22", "C120": "H121 1.06, C119 1.22"}, "bader_charges_e": {"C1": -2.29, "C6": -2.33, "C119": -0.19, "C120": -0.11, "sum over the atoms from the gas": 0.01}, "loewdin_charges_e": {"C1": -0.8, "C6": -0.81, "C119": -0.17, "C120": -0.15, "mean of all atoms": 0.04}, "moments_muB": {"cell": 0.0, "C6": -0.55, "C1": 0.47, "C119": 0.21}, "gap_eV": {"r²SCAN+rVV10": 1.3, "HSE06-D3(BJ)": 1.93}, "dipole_e_Å": 1.0}, {"state": "intermediate 1", "is": "a minimum", "energy_eV": -1.5, "lengths_Å": {"C119–C6": 3.09, "C120–C1": 1.51}, "stiff_vibrations_per_cm": [1588, 3022, 3172], "bonded_neighbours_Å": {"C1": "C120 1.51, Si16 1.88, Si23 1.89, Si13 1.90", "C6": "Si16 1.84, Si17 1.84, Si20 1.84", "C119": "H122 1.08, C120 1.31", "C120": "H121 1.10, C119 1.31, C1 1.51"}, "bader_charges_e": {"C1": -2.07, "C6": -2.32, "C119": -0.24, "C120": 0.0, "sum over the atoms from the gas": -0.11}, "loewdin_charges_e": {"C1": -0.74, "C6": -0.81, "C119": -0.2, "C120": -0.13, "mean of all atoms": 0.04}, "moments_muB": {"cell": 0.0, "C119": -0.73, "C6": 0.53}, "gap_eV": {"r²SCAN+rVV10": 1.38, "HSE06-D3(BJ)": 2.01}, "dipole_e_Å": 0.87}, {"state": "saddle 2", "is": "a saddle", "energy_eV": -1.47, "lengths_Å": {"C119–C6": 2.77, "C120–C1": 1.51}, "imaginary_wavenumber_per_cm": 265, "stiff_vibrations_per_cm": [1574, 2994, 3303], "bonded_neighbours_Å": {"C1": "C120 1.51, Si16 1.88, Si23 1.89, Si13 1.90", "C6": "Si16 1.83, Si17 1.84, Si20 1.85", "C119": "H122 1.07, C120 1.31", "C120": "H121 1.10, C119 1.31, C1 1.51"}, "bader_charges_e": {"C1": -2.06, "C6": -2.34, "C119": -0.32, "C120": 0.06, "sum over the atoms from the gas": -0.07}, "loewdin_charges_e": {"C1": -0.75, "C6": -0.83, "C119": -0.21, "C120": -0.12, "mean of all atoms": 0.04}, "moments_muB": {"cell": 0.0, "C119": -0.59, "C6": 0.46}, "gap_eV": {"r²SCAN+rVV10": 1.5, "HSE06-D3(BJ)": 2.12}, "dipole_e_Å": 0.96}, {"state": "the path's end", "is": "a minimum", "energy_eV": -4.38, "lengths_Å": {"C119–C6": 1.53, "C120–C1": 1.52}, "stiff_vibrations_per_cm": [1328, 1489, 3097, 3122], "bonded_neighbours_Å": {"C1": "C120 1.52, Si16 1.87, Si13 1.90, Si23 1.91", "C6": "C119 1.53, Si16 1.87, Si17 1.90, Si20 1.91", "C119": "H122 1.09, C120 1.36, C6 1.53", "C120": "H121 1.09, C119 1.36, C1 1.52"}, "bader_charges_e": {"C1": -2.11, "C6": -2.11, "C119": -0.06, "C120": -0.06, "sum over the atoms from the gas": -0.11}, "loewdin_charges_e": {"C1": -0.76, "C6": -0.76, "C119": -0.16, "C120": -0.16, "mean of all atoms": 0.04}, "gap_eV": {"r²SCAN+rVV10": 3.2, "HSE06-D3(BJ)": 3.78}, "dipole_e_Å": 1.04}]}, "structures": {"about": "Positions in Å of the reacting groups and the atoms that hold them, with the vacuum along +z. The slab is periodic in its plane, so two bonded atoms may be printed a cell apart. The minima and saddles are r²SCAN+rVV10's.", "the path's start": "C1 3.55 -0.01 15.49; C6 3.55 3.08 15.49; Si13 1.76 0.00 15.05; Si16 4.45 1.54 15.06; Si17 1.76 3.07 15.05; Si20 4.45 4.63 15.05; Si23 4.45 -1.55 15.05; C119 3.57 2.18 18.58; C120 3.57 0.99 18.66; H121 3.57 -0.08 18.72; H122 3.56 3.24 18.49", "saddle 1": "C1 3.55 -0.01 15.51; C6 3.55 3.08 15.50; Si13 1.77 0.00 15.05; Si16 4.45 1.53 15.06; Si17 1.77 3.07 15.05; Si20 4.45 4.62 15.05; Si23 4.45 -1.55 15.05; C119 3.48 1.47 18.21; C120 3.50 0.30 17.89; H121 3.51 -0.76 17.99; H122 3.47 2.53 18.29", "saddle 2": "C1 3.56 0.03 15.67; C6 3.55 3.05 15.53; Si13 1.77 0.01 15.03; Si16 4.45 1.54 15.00; Si17 1.77 3.07 15.06; Si20 4.44 4.61 15.08; Si23 4.44 -1.54 15.06; C119 3.51 1.41 17.77; C120 3.52 0.26 17.16; H121 3.46 -0.63 17.80; H122 3.52 2.48 17.88", "the path's end": "C1 3.55 0.12 15.69; C6 3.55 2.95 15.69; Si13 1.77 0.02 15.04; Si16 4.48 1.54 14.89; Si17 1.77 3.05 15.04; Si20 4.43 4.56 15.13; Si23 4.43 -1.49 15.13; C119 3.52 2.22 17.03; C120 3.52 0.85 17.03; H121 3.46 0.32 17.97; H122 3.46 2.76 17.97"}, "notes_on_the_results": {"doubts": ["The total spin changes between the path's start and saddle 1. The crossing between the spin states wasn't calculated, and may lie higher or slow the step.", "The program warned of the electronic state or energy of saddle 1 (changed order)."]}, "run_times": ["relaxations with the learned potential PET-MAD and D3(BJ) (118 atoms): 44 s on 8 vCPUs (AMD EPYC).", "r²SCAN+rVV10 relaxation in our DFT code, with the learned potential PET-MAD choosing the steps, 8 runs (118 to 122 atoms): 51 to 320 s each on 16 vCPUs (AMD EPYC).", "r²SCAN+rVV10 single point in our DFT code, with a search for lower electronic states, 13 runs (118 to 122 atoms): 113 to 379 s each on 16 vCPUs (AMD EPYC, Intel Xeon).", "search for the step's paths with the learned potential PET-MAD and D3(BJ) (122 atoms): 1,418 s on 16 vCPUs (AMD EPYC).", "r²SCAN+rVV10 relaxation of a molecule in our DFT code, with the learned potential PET-MAD choosing the steps (4 atoms): 30 s on 8 vCPUs (AMD EPYC).", "r²SCAN+rVV10 single point of a molecule in our DFT code, with a search for lower electronic states (4 atoms): 27 s on 8 vCPUs (AMD EPYC).", "r²SCAN+rVV10 search for saddles and their ends in our DFT code, with the learned potential PET-MAD choosing the steps (122 atoms): 13,117 s on 16 vCPUs (AMD EPYC).", "rev-vdW-DF2 single point of a molecule in our DFT code, with a search for lower electronic states (4 atoms): 10 s on 8 vCPUs (AMD EPYC).", "RPBE single point of a molecule in our DFT code, with a search for lower electronic states (4 atoms): 5 s on 8 vCPUs (AMD EPYC).", "HSE06-D3(BJ) single point of a molecule in our DFT code, with a search for lower electronic states (4 atoms): 11 s on 8 vCPUs (AMD EPYC).", "rev-vdW-DF2 single point in our DFT code, with a search for lower electronic states (118 atoms): 95 s on 16 vCPUs (AMD EPYC).", "RPBE single point in our DFT code, with a search for lower electronic states (118 atoms): 70 s on 16 vCPUs (AMD EPYC).", "HSE06-D3(BJ) single point in our DFT code, with a search for lower electronic states (118 atoms): 18 s on one H100.", "rev-vdW-DF2 single points on 5 structures in our DFT code, with a search for lower electronic states (122 atoms): 435 s on 16 vCPUs (AMD EPYC).", "RPBE single points on 5 structures in our DFT code, with a search for lower electronic states (122 atoms): 808 s on 16 vCPUs (AMD EPYC).", "HSE06-D3(BJ) single points on 5 structures in our DFT code, with a search for lower electronic states (122 atoms): 1,745 s on 16 vCPUs (AMD EPYC).", "r²SCAN+rVV10 force constants by finite differences in our DFT code, 6 runs (118 to 122 atoms): 555 to 2,242 s each on 16 vCPUs (AMD EPYC, AMD EPYC 9755, Intel Xeon).", "r²SCAN+rVV10 force constants by finite differences in our DFT code (4 atoms): 42 s on 8 vCPUs (AMD EPYC)."]}